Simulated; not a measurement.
{"formula": "MgZn4O5", "space_group": "P3m1", "property": "point defect", "of": {"defect": "interstitial Zn"}, "method": {"name": "DD-RSH-CAM supercell at one k-point, with the atoms held where r²SCAN left them after a search in PBEsol, and corrected for its size", "program": "VASP 6.6.1, with our DFT code for the band gap and the permittivities, and pydefect 0.10.1 for the correction"}, "notes": ["Charges from +2 to 0 were calculated, in a supercell of 180 atoms whose images lie 9.7 Å apart. There, at one mean-value k-point, away from Γ, VASP relaxed six defect structures with PBEsol, and then, with r²SCAN, the best at each charge that the defect held. A relaxation stops, often at its first step in the second functional, once it is predicted to gain under 4 meV more in the first or 8 meV in the second, and that gain is counted. One that runs out of steps may have up to 50 meV left. The size correction (after Kumagai and Oba) uses a static permittivity of 8.1 to 8.7 by axis.", "The exact exchange is cut off at 8.0 Å, the radius of a sphere of the supercell's volume, but the nearest images lie only 9.7 Å apart. A bond's or an ion's electrons spread over an Å or two, so they partly exchange with their own copies, which lowers the valence band, and can put a level in DD-RSH-CAM too high in the gap by perhaps 0.2 eV.", "Only its likeliest places were calculated, so a lower one may have been missed.", "The remaining notes are on the crystal's structure and ground state.", "The gap of an oxide of Zn, Cd, In or tetravalent Sn in r²SCAN is often half the real one."], "caution": "Some of these results are doubtful; see the notes after them.", "structure": {"cell": {"a": 3.245, "c": 25.895}, "sites": [["Mg", "1a", 0, 0, 0], ["Mg", "1a", 0, 0, 0.1993], ["Zn", "1a", 0, 0, 0.3981], ["Zn", "1a", 0, 0, 0.5985], ["Zn", "1a", 0, 0, 0.799], ["Zn", "1b", "1/3", "2/3", 0.0984], ["Zn", "1b", "1/3", "2/3", 0.2978], ["Zn", "1b", "1/3", "2/3", 0.4983], ["Zn", "1b", "1/3", "2/3", 0.6988], ["Zn", "1b", "1/3", "2/3", 0.8992], ["O", "1a", 0, 0, 0.1229], ["O", "1a", 0, 0, 0.3215], ["O", "1a", 0, 0, 0.522], ["O", "1a", 0, 0, 0.7224], ["O", "1a", 0, 0, 0.9235], ["O", "1b", "1/3", "2/3", 0.0221], ["O", "1b", "1/3", "2/3", 0.2214], ["O", "1b", "1/3", "2/3", 0.4218], ["O", "1b", "1/3", "2/3", 0.6222], ["O", "1b", "1/3", "2/3", 0.8227]], "relaxed_in": "r²SCAN", "starting_structure": "a calculated one from the Materials Project"}, "values": {"stable_charges": null, "transition_levels": null}, "ground_state": {"method": "r²SCAN", "program": "our DFT code", "energy_above_hull_meV_per_atom": 22, "magnetic_order": "none"}, "notes_on_the_results": {"notes": ["VASP then ran DD-RSH-CAM on three of the defect's structures and on the perfect cell, with the atoms held. Those are the states that were stable in r²SCAN or might become so, and the hybrid hasn't tested any other charge. The valence-band top is the perfect cell's highest level, moved by r²SCAN's step from its k-point to the true top, and the gap of 4.4 eV is DD-RSH-CAM's by our DFT code. DD-RSH-CAM's share of exact exchange falls from 100% at short range to 25% at long range, which is the inverse of the crystal's electronic permittivity, and is half way between at 0.4 Å.", "Its levels in DD-RSH-CAM aren't settled, since the exact exchange reaches too far for a supercell of this shape.", "Counting from the valence-band top, the study from r²SCAN's energies, in HSE06's gap of 2.7 eV, has (+2/+1) not settled; (+1/0) not settled. Not all of that study's levels are settled.", "These further numbers aren't settled. By DD-RSH-CAM's own states, at +2, +1 and 0, (+2/+1) lies 0.61 eV below the conduction-band bottom, and (+1/0) lies 0.27 eV below the conduction-band bottom."], "on_the_method": {"known_error": "This sort of defect wasn't checked systematically, but donors' levels deeper than 0.1 eV were 0.4 eV from measured ones on average, and anion vacancies' 0.2 eV."}}, "run_times": {"this_property": ["Our DFT code, r²SCAN DFPT permittivity and Born charges with their ground state (20 atoms, 144 k-points, further k-points of its own for the field's response): 56 s on 16 vCPUs (AMD EPYC).", "Our DFT code, RPA@r²SCAN dielectric matrix at one q-point with its ground state (20 atoms, 9 k-points, 985 empty bands, 150 eV screening cutoff): 44 s on 16 vCPUs (AMD EPYC).", "Our DFT code, DD-RSH-CAM single point (20 atoms, 144 k-points): 3.5 min on 16 vCPUs (Intel Xeon).", "Our DFT code, r²SCAN single point (20 atoms, 49 k-points): 9 s on 4 vCPUs (AMD EPYC).", "Our DFT code, HSE06 single point (20 atoms, 144 k-points): 2.2 min on 16 vCPUs (AMD EPYC).", "Our DFT code, r²SCAN single point with band energies (20 atoms, 144 k-points, bands at 4 k-points): 19 s on 4 vCPUs (AMD EPYC).", "Our DFT code, r²SCAN DFPT Γ-point phonons, permittivity and Born charges with their ground state (20 atoms, 144 k-points, further k-points of its own for the field's response): 92 s on 16 vCPUs (AMD EPYC).", "pydefect, finite-size charge corrections, 8 runs: 2 to 5 s each on 4 vCPUs, summing to 27 s.", "Its runs, timed or not, include those on the perfect crystal, and the semilocal search for the defect's structures."]}}